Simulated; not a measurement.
{"formula": "CaAgZnF6", "space_group": "P4_2nm", "property": "orbital make-up of the electronic states", "method": {"name": "r²SCAN, with Löwdin's projections of the states", "program": "our DFT code", "known_error": "In our tests on 61 crystals, our DFT code and VASP agreed within 0.05 eV on a centre and 1 point on a share nine times in ten, but another choice of orbitals often changes a share by 10 to 60% of itself, and typically moves a centre by 0.1 eV, or by 0.3 for an early metal's d and 0.7 for a metal's p."}, "notes": ["Our DFT code projects the states on free atoms' orbitals, made orthogonal by Löwdin's method, and our own script averages over energy, so counts and shares are approximate.", "A shell's centre is the mean energy of the middle 80% of its filled states, over all its element's atoms, and its marks are the means around their 10% and 90% points. Its count includes its share of the bonds, so a formally empty shell has one too.", "What a shell has below the lowest energy that is counted, as in the 2s bands of N, O and F, is left out, so its count can be short.", "In our tests against measurement (in arXiv:1505.05245 and arXiv:2007.11150), r²SCAN put the d states of Zn and Cd 1.6 to 3.2 eV too high.", "Energies are from the valence-band top, and states are counted down to −12 eV, or −17 for Zn 3d. A shell may have gaps between its marks, so its centre is a mean and needn't be a level. Weight in a distant band can pull a mark far out, and the centre too.", "The shares of the highest filled and the lowest empty state are means over any states that are degenerate with them. Those within 0.3 eV can differ, since a flatter band nearby can outweigh that state.", "The rest of the states lies in shells that aren't named, such as most elements' outer s, or in no orbital, as between the atoms. Most metals' empty p shells aren't projected on, so their neighbours' counts and shares take in part of that weight.", "The empty d shell of Ca is projected on for the shares, and not for the counts.", "The d shell of Ca is wide enough to take in part of the neighbours' states, so its weight in the filled states can be too high.", "The remaining notes are on the crystal's structure and ground state.", "r²SCAN can choose the wrong magnetic order, or give one to a crystal that really has none."], "caution": "The crystal's structure or ground state is in some doubt; see the notes after the results.", "structure": {"cell": {"a": 4.909, "c": 10.37}, "sites": [["Ag", "2a", 0, 0, 0], ["Ca", "2a", 0, 0, 0.3291], ["Zn", "2a", 0, 0, 0.6667], ["F", "4c", 0.1862, 0.1862, 0.8161], ["F", "4c", 0.1974, 0.1974, 0.5089], ["F", "4c", 0.2163, 0.2163, 0.166]], "relaxed_in": "r²SCAN", "starting_structure": "a calculated one from the Alexandria database"}, "values": {"filled_shells": {"Ag 4d": {"electrons_per_atom": 9.3, "centre_eV": -2.38, "lower_mark_eV": -4.7, "upper_mark_eV": -0.5}, "Zn 3d": {"electrons_per_atom": 9.9, "centre_eV": -3.52, "lower_mark_eV": -5.0, "upper_mark_eV": -1.4}, "F 2p": {"electrons_per_atom": 5.7, "centre_eV": -3.05, "lower_mark_eV": -4.9, "upper_mark_eV": -1.4}}, "shares_within_0.3_eV_of_the_valence_band_top_percent": {"Ag 4d": 51, "F 2p": 42, "Zn 3d": 4, "the rest": 2}, "shares_within_0.3_eV_of_the_conduction_band_bottom_percent": {"Ag 4d": 60, "F 2p": 35, "Zn 3d": 2, "Ca 3d": 1, "the rest": 3}, "shares_of_the_highest_filled_state_percent": {"Ag 4d": 51, "F 2p": 43, "Zn 3d": 4, "the rest": 1}, "shares_of_the_lowest_empty_state_percent": {"Ag 4d": 62, "F 2p": 33, "Ca 3d": 1, "Zn 3d": 1, "the rest": 4}}, "ground_state": {"method": "r²SCAN", "program": "our DFT code", "energy_above_hull_meV_per_atom": 75, "magnetic_order": "antiferromagnetic"}, "notes_on_the_results": {"notes": ["The remaining notes are on the crystal's structure and ground state.", "Without a U, the gap in r²SCAN of a compound with moments on an open d shell can be several times too narrow."]}, "run_times": {"this_property": ["Our DFT code, r²SCAN single point with density of states, 2 runs (36 atoms, 54 k-points, 432-point k-mesh for the density of states, spin-polarised): 4.3 to 5.1 min each on 16 vCPUs (AMD EPYC).", "Of these, the runs added for the analysis of the shells (methods run: r²SCAN) used 81 vCPU-minutes.", "Of these, the runs added for the analysis of the band edges (methods run: r²SCAN) used 69 vCPU-minutes.", "A calculation may also rest on runs that weren't added for it."]}}